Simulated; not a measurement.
{"formula": "SrPd2AsP", "space_group": "I4mm", "property": "orbital make-up of the electronic states", "method": {"name": "r²SCAN, with Löwdin's projections of the states", "program": "our DFT code", "known_error": "In our tests on 61 crystals, our DFT code and VASP agreed within 0.05 eV on a centre and 1 point on a share nine times in ten, but another choice of orbitals often changes a share by 10 to 60% of itself, and typically moves a centre by 0.1 eV, or by 0.3 for an early metal's d and 0.7 for a metal's p."}, "notes": ["Our DFT code projects the states on free atoms' orbitals, made orthogonal by Löwdin's method, and our own script averages over energy, so counts and shares are approximate.", "A shell's centre is the mean energy of the middle 80% of its filled states, over all its element's atoms, and its marks are the means around their 10% and 90% points. Its count includes its share of the bonds, so a formally empty shell has one too.", "Energies are from the Fermi level, and states are counted down to −12 eV, or −17 for As 4s, As 4p and P 3p. A shell may have gaps between its marks, so its centre is a mean and needn't be a level. Weight in a distant band can pull a mark far out, and the centre too.", "Densities of states are of both spins, and are converged to about 5%, except beside narrow peaks and in dips. Those at the Fermi level are averaged over about 0.1 eV, so beside a steep edge they take in its tail.", "The rest of the states lies in shells that aren't named, such as most elements' outer s, or in no orbital, as between the atoms. Most metals' empty p shells aren't projected on, so their neighbours' counts and shares take in part of that weight.", "The empty d shell of Sr is projected on for the shares, and not for the counts.", "The d shell of Sr is wide enough to take in part of the neighbours' states, so its weight at the Fermi level can be too high."], "values": {"filled_shells": {"Pd 4d": {"electrons_per_atom": 9.3, "centre_eV": -3.3, "lower_mark_eV": -5.2, "upper_mark_eV": -1.3}, "As 4s": {"electrons_per_atom": 1.7, "centre_eV": -11.49, "lower_mark_eV": -13.0, "upper_mark_eV": -5.0}, "As 4p": {"electrons_per_atom": 3.8, "centre_eV": -3.81, "lower_mark_eV": -6.4, "upper_mark_eV": -0.7}, "P 3p": {"electrons_per_atom": 3.8, "centre_eV": -4.21, "lower_mark_eV": -6.5, "upper_mark_eV": -0.7}}, "states_at_the_fermi_level_per_eV_per_atom": 0.37, "mean_states_per_eV_per_atom_in_ranges_from_the_fermi_level": {"−1.5 to 0 eV": 0.59, "−0.3 to 0 eV": 0.39, "0 to 0.3 eV": 0.37, "0 to 1.5 eV": 0.27}, "shares_at_the_fermi_level_percent": {"Pd 4d": 36, "As 4p": 20, "P 3p": 20, "Sr 4d": 13, "As 4s": 2, "the rest": 8}, "states_at_the_fermi_level_per_eV_per_atom_of_its_element": {"Sr 4d": 0.25, "Pd 4d": 0.34, "As 4s": 0.042, "As 4p": 0.37, "P 3p": 0.37}}, "structure": {"cell": {"a": 4.311, "c": 10.086}, "sites": [["Sr", "2a", 0, 0, 0], ["Pd", "4b", 0, 0.5, 0.2432], ["As", "2a", 0, 0, 0.3872], ["P", "2a", 0, 0, 0.6254]], "relaxed_in": "r²SCAN", "starting_structure": "a calculated one from the Open Quantum Materials Database"}, "ground_state": {"method": "r²SCAN", "program": "our DFT code", "energy_above_hull_meV_per_atom": 15, "magnetic_order": "none"}, "notes_on_the_results": {"notes": ["Within 1.5 eV of the Fermi level the density of states, per eV and atom and averaged over about 0.1 eV, is highest (0.90) at −0.80 eV. It stays above half of that from −1.23 to −0.28 eV. Within 1.5 eV of the Fermi level it is lowest (0.19) at +1.05 eV."]}, "run_times": {"this_property": ["Our DFT code, r²SCAN single point with density of states, 2 runs (5 atoms, 9×9×9 k-mesh, 17×17×17 k-mesh for the density of states): 51 to 65 s each on 4 vCPUs (AMD EPYC).", "Of these, the runs added for the analysis of the shells (methods run: r²SCAN) used 3.4 vCPU-minutes.", "Of these, the runs added for the analysis of the Fermi level (methods run: r²SCAN) used 4.3 vCPU-minutes.", "A calculation may also rest on runs that weren't added for it."]}}